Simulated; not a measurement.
{"formula": "Ti2Mn2RhIrGe2", "space_group": "P-4m2", "property": "Bader charges", "method": {"name": "r²SCAN, with Bader's analysis of the density", "program": "our DFT code", "known_error": "In our tests on over 100 crystals, our DFT code's and VASP's mean charges of an element differed by 0.01 e in the median, and by about 0.3 e at most, in perchlorates, where our DFT code's match a calculation with all the electrons."}, "notes": ["A Bader charge is not an oxidation state: in a salt it's usually smaller, and in an alloy it also counts how the atoms share the space.", "Our own script averages the atoms' charges, and gives any maximum of the density on a bond between two like atoms of a non-metal or metalloid to those atoms.", "The values leave out spin–orbit coupling.", "The remaining notes are on the crystal's structure and ground state.", "In an intermetallic compound, boride, carbide or silicide of a transition metal, the gap in r²SCAN can be too wide as well as too narrow."], "values": {"mean_charges_e": {"Ti": 1.4, "Mn": -0.02, "Rh": -1.14, "Ir": -1.53, "Ge": -0.04}, "mean_basin_volumes_Å3": {"Ti": 8.9, "Mn": 12.0, "Rh": 17.3, "Ir": 19.5, "Ge": 13.6}}, "structure": {"cell": {"a": 4.211, "c": 5.956}, "sites": [["Ti", "2g", 0, 0.5, 0.2499], ["Mn", "1a", 0, 0, 0], ["Mn", "1c", 0.5, 0.5, 0.5], ["Rh", "1b", 0.5, 0.5, 0], ["Ir", "1d", 0, 0, 0.5], ["Ge", "2g", 0, 0.5, 0.7527]], "relaxed_in": "r²SCAN", "starting_structure": "a calculated one from the Open Quantum Materials Database"}, "ground_state": {"method": "r²SCAN", "program": "our DFT code", "energy_above_hull_meV_per_atom": 152, "magnetic_order": "none"}, "run_times": {"this_property": ["Our DFT code, r²SCAN single point with Bader charges (8 atoms, 392 k-points): 30 s on 4 vCPUs (AMD EPYC)."]}}